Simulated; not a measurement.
{"formula": "Ca2MgGa4Al3", "space_group": "P-4m2", "property": "Bader charges", "method": {"name": "r²SCAN, with Bader's analysis of the density", "program": "our DFT code", "known_error": "In our tests on over 100 crystals, our DFT code's and VASP's mean charges of an element differed by 0.01 e in the median, and by about 0.3 e at most, in perchlorates, where our DFT code's match a calculation with all the electrons."}, "notes": ["Sites are numbered by element in the order of the structure's list, and are given only where an element's atoms differ by 0.05 e or more.", "A Bader charge is not an oxidation state: in a salt it's usually smaller, and in an alloy it also counts how the atoms share the space.", "Our own script averages the atoms' charges, and gives any maximum of the density on a bond between two like atoms of a non-metal or metalloid to those atoms.", "Electrons between the atoms, as in an electride, count as an atom's unless the density has a maximum there."], "structure": {"cell": {"a": 4.318, "c": 11.052}, "sites": [["Ca", "2g", 0, 0.5, 0.2599], ["Mg", "1a", 0, 0, 0], ["Ga", "1c", 0.5, 0.5, 0.5], ["Ga", "1d", 0, 0, 0.5], ["Ga", "2g", 0, 0.5, 0.8572], ["Al", "1b", 0.5, 0.5, 0], ["Al", "2g", 0, 0.5, 0.6329]], "relaxed_in": "r²SCAN", "starting_structure": "a calculated one from the Alexandria database"}, "values": {"mean_charges_e": {"Ca": 1.39, "Mg": 1.5, "Ga": -1.77, "Al": 0.94}, "charges_of_unlike_sites_e": {"Ga1": -1.24, "Ga2": -1.23, "Ga3": -2.31, "Al1": 0.78, "Al2": 1.02}, "mean_basin_volumes_Å3": {"Ca": 15.1, "Mg": 6.9, "Ga": 31.3, "Al": 14.6}}, "ground_state": {"method": "r²SCAN", "program": "our DFT code", "energy_above_hull_meV_per_atom": 35, "magnetic_order": "none"}, "run_times": {"this_property": ["Our DFT code, r²SCAN single point with Bader charges (10 atoms, 432 k-points): 39 s on 4 vCPUs (AMD EPYC)."]}}